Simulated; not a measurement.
{"formula": "CsKSnO3", "space_group": "Cmcm", "property": "orbital make-up of the electronic states", "method": {"name": "r²SCAN, with Löwdin's projections of the states", "program": "our DFT code", "known_error": "In our tests on 61 crystals, our DFT code and VASP agreed within 0.05 eV on a centre and 1 point on a share nine times in ten, but another choice of orbitals often changes a share by 10 to 60% of itself, and typically moves a centre by 0.1 eV, or by 0.3 for an early metal's d and 0.7 for a metal's p."}, "notes": ["Our DFT code projects the states on free atoms' orbitals, made orthogonal by Löwdin's method, and our own script averages over energy, so counts and shares are approximate.", "A shell's centre is the mean energy of the middle 80% of its filled states, over all its element's atoms, and its marks are the means around their 10% and 90% points. Its count includes its share of the bonds, so a formally empty shell has one too.", "What a shell has below the lowest energy that is counted, as in the 2s bands of N, O and F, is left out, so its count can be short.", "Energies are from the valence-band top, and states are counted down to −12 eV, or −17 for Cs 5p, K 3p and Sn 5s. A shell may have gaps between its marks, so its centre is a mean and needn't be a level. Weight in a distant band can pull a mark far out, and the centre too.", "The shares of the highest filled and the lowest empty state are means over any states that are degenerate with them. Those within 0.3 eV can differ, since a flatter band nearby can outweigh that state.", "The empty d shell of Cs isn't projected on, so the other atoms' shares take in part of that weight.", "These states are calculated without spin–orbit coupling, which would split Cs 5p and Sn 5p.", "The remaining notes are on the crystal's structure and ground state.", "The gap in r²SCAN is typically 20 to 30% too narrow, by our tests."], "caution": "Some of these results are doubtful; see the notes after them.", "values": {"filled_shells": {"Cs 5p": {"electrons_per_atom": 5.9, "centre_eV": -7.44, "lower_mark_eV": -7.6, "upper_mark_eV": -7.1}, "K 3p": {"electrons_per_atom": 6.0, "centre_eV": -11.94, "lower_mark_eV": -12.1, "upper_mark_eV": -11.8}, "Sn 5s": {"electrons_per_atom": 0.7, "centre_eV": -5.58, "lower_mark_eV": -7.9, "upper_mark_eV": -4.7}, "Sn 5p": {"electrons_per_atom": 1.0, "centre_eV": -2.89, "lower_mark_eV": -4.6, "upper_mark_eV": -1.5}, "O 2p": {"electrons_per_atom": 5.1, "centre_eV": -1.45, "lower_mark_eV": -4.1, "upper_mark_eV": -0.3}}, "shares_within_0.3_eV_of_the_valence_band_top_percent": {"O 2p": 93, "Sn 5p": 1, "the rest": 6}, "shares_within_0.3_eV_of_the_conduction_band_bottom_percent": {"O 2p": 18, "Sn 5s": 16, "Sn 5p": 2, "the rest": 65}, "shares_of_the_highest_filled_state_percent": {"O 2p": 93, "Sn 5p": 1, "the rest": 6}, "shares_of_the_lowest_empty_state_percent": {"O 2p": 15, "Sn 5s": 14, "Sn 5p": 2, "the rest": 70}}, "structure": {"cell": {"a": 6.476, "b": 12.47, "c": 5.894}, "sites": [["Cs", "4c", 0, 0.2408, 0.25], ["K", "4c", 0, 0.9137, 0.25], ["Sn", "4c", 0, 0.5498, 0.25], ["O", "4c", 0, 0.7056, 0.25], ["O", "8e", 0.2961, 0, 0]], "relaxed_in": "r²SCAN", "starting_structure": "a calculated one, made by putting other elements into a structure from the Materials Project or the Crystallography Open Database and relaxing it with the learned potential PET-OMat"}, "ground_state": {"method": "r²SCAN", "program": "our DFT code", "energy_above_hull_meV_per_atom": 7, "magnetic_order": "none"}, "notes_on_the_results": {"notes": ["The highest energy at which Cs 5p holds most of the states is −7.06 eV, and the next band begins 0.70 eV above that. The highest energy at which K 3p holds most of the states is −11.76 eV, and the next band begins 4.05 eV above that.", "The rest of the states lies in shells that aren't named, such as most elements' outer s, or in no orbital, as between the atoms. At the conduction-band bottom it is so large that the named shells are a poor description. Most metals' empty p shells aren't projected on, so their neighbours' counts and shares take in part of that weight.", "The remaining notes are on the crystal's structure and ground state.", "The crystal lies 7 meV per atom above another structure of this formula, one from Alexandria in space group C2/c."]}, "run_times": {"this_property": ["Our DFT code, r²SCAN single point with density of states (12 atoms, 5×5×5 k-mesh, 10×10×10 k-mesh for the density of states): 33 s on 16 vCPUs (Intel Xeon)."]}}